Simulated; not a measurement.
{"formula": "CaAlTaO5", "space_group": "C2/c", "property": "point defect", "of": {"defect": "W on Ta's site"}, "method": {"name": "r²SCAN supercell at one k-point, searched from several starting structures in PBEsol, relaxed in VASP, given its energies by single points in our DFT code, corrected for its size, and set against HSE06's band edges", "program": "VASP 6.6.1 for the supercells' structures, with our DFT code for their energies, our DFT code for the band edges and the permittivity, and pydefect 0.10.1 for the correction", "known_error": "Twenty donors' levels were 0.15 eV from measured ones on average, but the seven deeper than 0.1 eV were 0.4 off and the worst 1.4; formation energies were 0.5 eV off for Schottky and Frenkel pairs, nearly all in halides, and a like calculation of neutral oxygen vacancies was 0.8 eV off. All those tests but the oxygen vacancies' had VASP's energies for the supercells, and not our DFT code's. The cells weren't relaxed again in our DFT code, which would usually change the energies only slightly. A capture's relaxation and emission peak are more sensitive to that."}, "notes": ["Charges from +1 to −3 were calculated, in a supercell of 80 atoms whose images lie 10.3 Å apart. There, at one mean-value k-point, away from Γ, VASP relaxed 25 defect structures with PBEsol, and then, with r²SCAN, the best at each charge that the defect held. A relaxation stops, often at its first step in the second functional, once it is predicted to gain under 4 meV more in the first or 8 meV in the second, and that gain is counted. One that runs out of steps may have up to 50 meV left. The size correction (after Kumagai and Oba) uses a static permittivity of 12 to 55 by axis.", "Spin–orbit coupling is left out, though it is strong in the 5d shell of W, so any level or spin that involves that shell is less sure.", "The remaining notes are on the crystal's structure and ground state.", "In a wide-gap oxide of Ti, V, Nb, Ta, Mo or W, the gap in r²SCAN is typically 0 to 15% below the measured edge of absorption, by our tests."], "caution": "Some of these results are doubtful; see the notes after them.", "structure": {"cell": {"a": 6.719, "b": 8.939, "c": 7.368, "beta": 114.4}, "sites": [["Ca", "4e", 0, 0.3325, 0.25], ["Al", "4e", 0, 0.6835, 0.25], ["Ta", "4a", 0, 0, 0], ["O", "4e", 0, 0.0744, 0.25], ["O", "8f", 0.1037, 0.2038, 0.6128], ["O", "8f", 0.1913, 0.4419, 0.9127]], "relaxed_in": "r²SCAN", "starting_structure": "a calculated one from the Materials Project"}, "values": {"host_band_gap_eV": 5.54, "stable_charges": [1, 0, -1, -2], "further_charges_may_be_stable": true, "transition_levels": [{"charges": "+1/0", "above_valence_band_eV": 4.05, "below_conduction_band_eV": 1.5}, {"charges": "0/-1", "above_valence_band_eV": 4.65, "below_conduction_band_eV": 0.89}, {"charges": "-1/-2", "above_valence_band_eV": 5.3, "below_conduction_band_eV": 0.24}], "formation_energy_with_fermi_level_at_valence_band_top_eV": {"+1": -3.09, "0": 0.95, "-1": 5.61, "-2": 10.91, "-3": 17.24}, "formation_energy_with_fermi_level_in_mid_gap_eV": -0.32, "growth_for_these_energies": {"favours_the_defect": "most", "chemical_potentials_from_elements_at_0_K_eV": {"W": 0.0, "Ta": -2.78}, "in_equilibrium_with": ["the phases into which the crystal would decompose, in its place", "elemental W", "solid Al₂O₃ from the Materials Project", "solid CaTa₂O₆ from the Materials Project", "solid Ca₂AlTaO₆ from OQMD", "solid CaWO₄ from the Materials Project"]}, "unpaired_electrons": {"+1": 0, "0": 1, "-1": 2, "-2": 3}, "capture_of_a_carrier": {"charge_before": 0, "captures": "hole", "zero_phonon_line_eV": 4.05, "relaxation_energy_eV": 1.22, "mean_phonon_energy_meV": 85, "huang_rhys_factor": null, "classical_barrier_to_nonradiative_capture_eV": 1.64, "emission_peak_if_radiative_eV": 2.83, "emission_width_at_300_K_eV": 0.79}}, "ground_state": {"method": "r²SCAN", "program": "our DFT code", "energy_above_hull_meV_per_atom": 7, "magnetic_order": "none"}, "notes_on_the_results": {"notes": ["Aligned by the mean electrostatic potential, HSE06's valence-band top lies 0.76 eV below r²SCAN's, and its conduction-band bottom 0.31 eV above r²SCAN's, whose gap is 4.47 eV with the supercell's settings. These values leave out spin–orbit coupling, which narrows the ground state's gap by 0.05 eV. Unless it is said below, a deep level stays put while those edges move, so its depth changes by that edge's shift.", "The formation energies and levels are from single points in our DFT code with r²SCAN, at the same k-point, on the structures that VASP relaxed: the perfect cell's and the defect's at charges of +1, 0, −1, −2 and −3. The elements' energies are our DFT code's too, as the chemical potentials are. The structures, the spins, the orbitals that decide which states count and the relaxation that follows a capture are VASP's. So are r²SCAN's own gap and band edges above, and the energy by which the perfect crystal traps a carrier, which therefore compares only roughly with the energies here.", "At a charge of +1, it has 6 O at 1.88 to 1.94 Å, where Ta had 6 O at 1.96 to 2.00 Å. At a charge of 0, with one unpaired electron and 81% of the atoms' spin on one W, it has 6 O at 1.91 to 2.02 Å, where Ta had 6 O at 1.96 to 2.00 Å. At a charge of −1, with two unpaired electrons and 84% of the atoms' spin on one W, it has 6 O at 1.99 to 2.06 Å, where Ta had 6 O at 1.96 to 2.00 Å. At a charge of −2, with three unpaired electrons and 78% of the atoms' spin on one W, it has 6 O at 2.00 to 2.12 Å, where Ta had 6 O at 1.96 to 2.00 Å.", "At a charge of −3 it or the atoms near it can rearrange, but the best such structure that was found misses being stable by 0.78 eV where it comes nearest: it has 5 O at 1.88 to 2.26 Å, where Ta had 6 O at 1.96 to 2.00 Å (of which 1 O is now 2.30 Å away), and lies 0.5 Å off the site, and one Ca atom has moved 0.8 Å off its site.", "These energies put the crystal 7 meV per atom above its competing phases of other formulas, which is within the functional's error, so it is taken as level with them, which narrows the chemical potentials' range or fixes them.", "At a charge of 0 the defect can capture a hole from the valence-band top, which frees 4.05 eV. The atoms then move, by 4.0 amu^½ Å in mass-weighted distance, and give 1.22 eV to phonons, so the emission peaks at 2.83 eV. Of that relaxation, 0.46 eV is the correction for the cell's size, mostly for the ions' polarisation beyond it. The motion and its forces are only those within the cell. By the forces that set off that motion, the phonons' mean energy is 85 meV, and so the Huang–Rhys factor is 14. That makes the band 0.76 eV wide at half its height in the cold, and 0.79 eV at 300 K. The two states' parabolas cross 1.6 eV up, which is the classical barrier to capture without light. Any error in HSE06's gap passes into these energies. Stiff modes rule the phonons' mean energy, and far softer ones the atoms' motion, so that Huang–Rhys factor can't be trusted. This isn't the light of a transition within W's own d or f shells, which wasn't calculated. The hole is taken from its band's edge, though by this method it first traps itself in this crystal, by 1.01 eV, which would lower the zero-phonon line by as much. In our tests in GaN, this method's emission peaks were 0.15 to 0.9 eV too low.", "Where W has a partly filled d or f shell, its levels are less sure, since r²SCAN misplaces such a shell. At a charge of −3 a state with two unpaired electrons lay lowest in PBEsol, but had some of its charge in a band. So the one that was kept, with no unpaired electrons, may be an excited state, and that charge more stable than it seems. That near the conduction-band bottom, and at so high a charge, (−1/−2) may not lie in the gap at all, given the error of the correction for the cell's size.", "O₂ is taken as no richer than at 1000 K and 1 bar, and all else is at 0 K. With the Fermi level less than 3.09 eV above the valence-band top, or less than 0.09 eV below the conduction-band bottom, its energy is below zero, so it would form until it had pushed the Fermi level back.", "The level (−1/−2) lies inside r²SCAN's own conduction band, and would leave the gap if it moved with that edge to HSE06's. By this method, the last electron at a charge of −2 is bound hardly more deeply, if at all, than one that traps itself in the perfect crystal, which gains 0.36 eV with its self-interaction avoided. So it may belong or pass to the host, and that charge may not be stable. Each charge's spin was chosen at a k-point that splits degenerate levels, and in PBEsol unless another came close there, so a higher one may be the true one. Only the nearest neighbours are listed, so longer bonds may be left out. In such a compound of Ta, HSE06's gap may be too wide as well as too narrow, and the levels' depths err with it. The edges' error also passes into the formation energies of charged states, and of those with a shallow or localised carrier."]}, "run_times": {"this_property": ["Our DFT code, r²SCAN single point (16 atoms, 48 k-points): 11 s on 4 vCPUs (Intel Xeon Platinum 8488C).", "Our DFT code, HSE06 single point with band energies (16 atoms, 30 k-points, bands at 2 k-points): 37 s on 16 vCPUs (AMD EPYC).", "Our DFT code, r²SCAN single point with band energies (16 atoms, 96 k-points, bands at 4 k-points): 16 s on 4 vCPUs (AMD EPYC).", "Our DFT code, r²SCAN DFPT Γ-point phonons, permittivity and Born charges with their ground state (16 atoms, 48 k-points, further k-points of its own for the field's response): 32 s on 16 vCPUs (AMD EPYC).", "pydefect, finite-size charge corrections, 29 runs: 2 to 3 s each on 4 vCPUs (AMD EPYC), summing to 77 s.", "Our DFT code, r²SCAN single point, 6 runs (80 atoms, 1 k-point): from 33 s (charged cell) to 60 s (spin-polarised, charged cell) on 4 vCPUs (Intel Xeon), summing to 5.1 min.", "Its runs, timed or not, include those on the perfect crystal, and any on an element, but not those behind its hull of competing phases."]}}